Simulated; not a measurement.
{"formula": "Li3NbO4", "space_group": "I-43m", "property": "surface energy and band edges", "of": {"face": "(1 0 0)", "termination": "Li3O3, with NbO at 0.18 Å beneath it as cut"}, "method": {"name": "r²SCAN on a slab, with HSE06 for the band edges that are marked so", "program": "dft", "known_error": "In our tests on ten faces, ionisation energies were on average 0.4 eV off in HSE06 and 0.8 in r²SCAN, and up to 1.1 and 1.7 too low (MgO), and seven faces' affinities 0.3 and 0.4 eV off on average, and up to 0.9 and 1.2; the surface energy is untested."}, "notes": ["The band edges are the crystal's own, and leave out the face's states in the gap.", "The cut breaks 17.0 Li–O (2.04 to 2.06 Å) and 5.7 Nb–O (2.16 Å) bonds per nm², for the two new faces together.", "The slab is bare and stoichiometric. A learned potential (PET-OMat) chose its cut and starting positions, from which r²SCAN relaxed it, with its middle held. A reconstruction may have been missed.", "The remaining notes are on the crystal's structure and ground state.", "In a wide-gap oxide of Ti, V, Nb, Ta, Mo or W, the gap in r²SCAN is typically 0 to 15% below the measured edge of absorption, by our tests."], "structure": {"cell": {"a": 8.397}, "sites": [["Li", "24g", 0.121, 0.121, 0.3938], ["Nb", "8c", 0.3594, 0.3594, 0.3594], ["O", "8c", 0.1134, 0.1134, 0.1134], ["O", "24g", 0.1229, 0.1229, 0.6373]], "relaxed_in": "r²SCAN", "starting_structure": "a measured one from the Crystallography Open Database", "slab": {"atoms": 160, "thickness_A": 21.0, "surface_cell": {"a": 8.4, "b": 8.4, "gamma": 90.0}}}, "values": {"surface_energy_J_per_m2": 0.7, "ionisation_energy_eV": 6.58, "electron_affinity_eV": 2.1, "ionisation_energy_hse06_eV": 7.29, "electron_affinity_hse06_eV": 1.77, "gap_at_face_eV": 4.07, "filled_surface_states_above_valence_top_eV": 0.41, "tensile_surface_stress_averaged_over_directions_N_per_m": 1.9, "outer_atoms_move_out_from_slab_middle_A": {"O": 0.06, "Li": {"least": -0.13, "greatest": 0.02}}}, "ground_state": {"method": "r²SCAN", "program": "dft", "energy_above_hull_meV_per_atom": 0, "magnetic_order": "none"}, "run_times": {"this_property": ["The learned potential PET-OMat, first guess at the structure, which DFT may not use (32 atoms): 11 s on 4 vCPUs (AMD EPYC).", "The learned potential PET-OMat, screening and relaxations of candidate slabs, 4 runs: from 2.0 min (at most 128 atoms, 1 face) to 5.0 min (at most 200 atoms, 4 faces) on 16 vCPUs, summing to 14 min.", "r²SCAN relaxation in a fixed cell, 6 runs (cell with vacuum): from 99 s (96 atoms, 4 k-points, 5 steps) to 33 min (192 atoms, 4 k-points, 9 steps) on 16 vCPUs, summing to 55 min.", "r²SCAN single point, 7 runs (cell with vacuum): from 20 s (64 atoms, 9 k-points) to 9.6 min (192 atoms, 9 k-points) on 16 vCPUs, summing to 17 min.", "r²SCAN single point, 5 runs: from 11 s (32 atoms, 54 k-points) to 61 s (96 atoms, 4 k-points, cell with vacuum) on 4 vCPUs (AMD EPYC), summing to 2.5 min.", "r²SCAN single point with band energies, 3 runs (9 k-points, cell with vacuum): from 3.8 min (96 atoms, bands at 13 k-points) to 50 min (192 atoms, bands at 15 k-points) on 16 vCPUs, summing to 61 min.", "r²SCAN single point with band energies (32 atoms, 3×3×3 k-mesh, bands at 1 k-point): 8 s on 4 vCPUs (AMD EPYC).", "HSE06 single point, 4 runs: from 23 s (32 atoms, 3×3×3 k-mesh) to 47 min (128 atoms, 2 k-points, cell with vacuum) on 16 vCPUs, summing to 59 min.", "Together these used 55 vCPU-hours.", "These runs were for 3 cuts of its faces together."]}}